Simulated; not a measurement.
{"formula": "MgBeSn2As4", "space_group": "I-4", "property": "doping limits", "method": {"name": "r²SCAN+rVV10 supercells of the charged native defects, at one k-point, corrected for their size, and set against HSE06's band edges", "program": "VASP 6.6.1, with our DFT code for the band edges and the permittivity, and pydefect 0.10.1 for the correction", "known_error": "Where two crystals' limits differed by 0.75 eV or more, the one with the lower value had reached the higher measured carrier density in 26 of 26 p-type pairs, mostly against three oxides, and 36 of 47 n-type ones, and in wide gaps the limits can be too hopeful by 0.7 eV or more."}, "notes": ["The limits are from vacancies of Mg, Be, Sn and As; interstitial Mg, Be, Sn and As; the antisites As on Mg, As on Be, As on Sn, Mg on As, Be on As, Sn on Mg, Sn on Be, Mg on Sn, Be on Sn and Sn on As. Net charges are in brackets, with any spin. With its electrons paired, each is taken at its usual charges, or, if it has none, at growing charges of both signs, up to one that is too great for it, and beyond 4 only as far as its ions' full charges lead. Unpaired electrons are tried where one of those states has a level for them. A listed state needn't be the defect's stable one anywhere in the gap, and at a high charge may include carriers that the host traps beside it. The supercell has 48 atoms, and its images lie 10.9 Å apart. There, at one mean-value k-point, away from Γ, VASP relaxed 93 defect structures with PBEsol, and then, with r²SCAN+rVV10, each defect's best at each charge that it held. A relaxation stops, often at its first step in the second functional, once it is predicted to gain under 4 meV more in the first or 8 meV in the second, and that gain is counted. One that runs out of steps may have up to 50 meV left. The size correction (after Kumagai and Oba) uses a static permittivity of 13.0 to 13.3 by axis.", "A limit is the Fermi level at which the first of these native defects costs nothing, and says nothing of whether a dopant dissolves or is shallow.", "The remaining notes are on the crystal's structure and ground state.", "With spin–orbit coupling a gap in r²SCAN+rVV10 is usually too narrow, so it needn't be nearer the real one than the gap without."], "caution": "Some of these results are doubtful; see the notes after them.", "structure": {"cell": {"a": 5.787, "c": 11.729}, "sites": [["Mg", "2a", 0, 0, 0], ["Be", "2c", 0, 0.5, 0.25], ["Sn", "2b", 0, 0, 0.5], ["Sn", "2d", 0, 0.5, 0.75], ["As", "8g", 0.2217, 0.273, 0.1341]], "relaxed_in": "r²SCAN+rVV10", "starting_structure": "a calculated one from the Open Quantum Materials Database"}, "values": {"host_band_gap_eV": 1.27, "p_type_limit_above_valence_band_eV": 0.29, "n_type_limit_below_conduction_band_eV": 0.02, "growth_for_these_limits": "the best for each doping"}, "ground_state": {"method": "r²SCAN+rVV10", "program": "our DFT code", "energy_above_hull_meV_per_atom": 23, "magnetic_order": "none"}, "notes_on_the_results": {"notes": ["Aligned by the mean electrostatic potential, HSE06's valence-band top lies 0.18 eV below r²SCAN+rVV10's, and its conduction-band bottom 0.17 eV above r²SCAN+rVV10's, whose gap is 0.91 eV with the supercell's settings. These values leave out spin–orbit coupling, which narrows the ground state's gap by 0.10 eV. The chemical potentials are bounded by the crystal's competing phases, calculated in our DFT code with r²SCAN+rVV10 at 0 K. Any lower form of its own formula is ignored. These energies put the crystal 23 meV per atom above its competing phases of other formulas, which is within the functional's error, so it is taken as level with them, which narrows the chemical potentials' range or fixes them.", "p-type limit: 0.29 eV, counted from the valence-band top into the gap. With the Fermi level there, Sn on Mg (2+) costs nothing. By HSE06's edges that is too near the edge to tell whether p-type doping is hindered. This is with chemical potentials, counted from the elements at 0 K, of −1.26 eV for Mg, −0.67 eV for Be, −0.22 eV for Sn and −0.06 eV for As, in equilibrium with solid BeSnAs₂ from the Materials Project, solid MgSnAs₂ from the Materials Project, solid Mg₃As₂ from the Materials Project and solid MgAs₄ from the Materials Project.", "In that growth, with the Fermi level at the valence-band top, the formation energies, in the order in which the donors would pin it, are −0.59 eV for Sn on Mg (2+), −0.40 eV for Sn on Be (2+), 0.72 eV for As on Mg (3+), 0.91 eV for As on Be (3+), 0.63 eV for As on Mg (2+, spin 1/2), 0.69 eV for interstitial Mg (2+), 0.36 eV for As on Sn (+), 0.78 eV for As on Be (2+, spin 1/2), 0.53 eV for Sn on Mg (+, spin 1/2), 1.10 eV for interstitial Be (2+), 0.77 eV for Sn on Be (+, spin 1/2), 2.33 eV for interstitial As (3+), 0.91 eV for As on Mg (+), 3.72 eV for interstitial Sn (4+), 2.96 eV for Mg on As (3+), 1.03 eV for As on Be (+), 2.18 eV for interstitial As (2+, spin 1/2), 3.33 eV for Be on As (3+), 3.35 eV for interstitial Sn (3+, spin 1/2), 6.14 eV for Be on As (5+), 2.47 eV for Mg on As (2+, spin 1/2), 5.02 eV for Be on As (4+, spin 1/2), 2.65 eV for interstitial Sn (2+), 2.87 eV for Be on As (2+, spin 1/2), 1.63 eV for the As vacancy (+), 1.76 eV for interstitial Mg (+, spin 1/2), 1.95 eV for interstitial As (+), 2.05 eV for interstitial Be (+, spin 1/2), 2.25 eV for Mg on As (+) and 2.94 eV for Be on As (+). Where a defect costs more at a greater charge, by these energies it never takes that charge with the Fermi level in the gap. Sn on Mg (2+) has 4 As at 2.63 Å, where Mg had 4 As at 2.57 Å.", "n-type limit: 0.02 eV, counted from the conduction-band bottom into the gap. With the Fermi level there, Mg on Sn (2−) costs nothing. By HSE06's edges that is too near the edge to tell whether n-type doping is hindered. This is with chemical potentials, counted from the elements at 0 K, of −1.40 eV for Mg, −0.81 eV for Be, −0.15 eV for Sn and −0.03 eV for As, in equilibrium with solid BeSnAs₂ from the Materials Project, solid MgSnAs₂ from the Materials Project, solid SnAs from the Materials Project and solid SnAs₃ (structure by analogy).", "In that growth, with the Fermi level at the conduction-band bottom, the formation energies, in the order in which the acceptors would pin it, are −0.04 eV for Mg on Sn (2−), 0.05 eV for the Be vacancy (2−), 0.31 eV for Be on Sn (2−), 0.48 eV for the Mg vacancy (2−), 2.42 eV for the Sn vacancy (4−), 2.27 eV for the Sn vacancy (3−, spin 1/2), 2.44 eV for interstitial As (3−), 0.96 eV for the Be vacancy (−, spin 1/2), 1.04 eV for Mg on Sn (−, spin 1/2), 1.04 eV for the As vacancy (−), 2.28 eV for interstitial As (2−, spin 1/2), 3.50 eV for Mg on As (3−), 3.53 eV for Be on As (3−), 1.20 eV for Be on Sn (−, spin 1/2), 1.28 eV for Sn on As (−), 1.33 eV for the Mg vacancy (−, spin 1/2), 3.17 eV for Mg on As (2−, spin 1/2), 3.57 eV for Be on As (2−, spin 1/2), 1.91 eV for interstitial As (−), 2.86 eV for Mg on As (−) and 3.25 eV for Be on As (−). Where a defect costs more at a greater charge, by these energies it never takes that charge with the Fermi level in the gap. Mg on Sn (2−) has 4 As at 2.60 Å, where Sn had 4 As at 2.63 Å.", "The As vacancy (3+), the As vacancy (2+), Mg on As (5+) and Mg on As (4+) are left out, since each doesn't hold that charge here, and takes electrons from the valence band or from distant atoms. The As vacancy (3−) and the As vacancy (2−) are left out, since each doesn't hold that charge here, and gives electrons to the conduction band or to distant atoms. Whether a defect holds a charge was tested only in PBEsol or r²SCAN, so a state that is left out might be held with the Fermi level between r²SCAN's band edge and HSE06's. The n-type limit lies beyond r²SCAN's own band edge, so such a state could pin the Fermi level sooner. A hole or an electron in a wide orbital that is made of a band's own states is taken to move with that band's edge from r²SCAN to HSE06. The formation energies above include that change, which is 0.17 eV for interstitial Mg (+, spin 1/2), 0.17 eV for interstitial Be (+, spin 1/2), 0.18 eV for interstitial Sn (3+, spin 1/2), 0.17 eV for Sn on Mg (+, spin 1/2), 0.17 eV for Sn on Be (+, spin 1/2), 0.18 eV for the Mg vacancy (−, spin 1/2), 0.18 eV for the Be vacancy (−, spin 1/2), 0.18 eV for Mg on Sn (−, spin 1/2), 0.17 eV for Be on As (2−, spin 1/2) and 0.18 eV for Be on Sn (−, spin 1/2).", "The remaining notes are on the crystal's structure and ground state.", "At its size, the gap in r²SCAN+rVV10 is typically 20 to 40% too narrow, by our tests, and can be under half the real one."]}, "run_times": {"this_property": ["Our DFT code, r²SCAN single point, 2 runs (8 atoms): 7 s (200 k-points) and 8 s (4×4×4 k-mesh) on 4 vCPUs.", "Our DFT code, r²SCAN single point with band energies, 2 runs (8 atoms, 128 k-points): 10 s (bands at 8 k-points) and 16 s (bands at 97 k-points) on 4 vCPUs.", "Our DFT code, HSE06 single point with band energies (8 atoms, 75 k-points, bands at 2 k-points): 49 s on 16 vCPUs (AMD EPYC).", "Our DFT code, r²SCAN single point with band energies (8 atoms, 5×5×5 k-mesh, bands at 4 k-points): 8 s on 4 vCPUs (Intel Xeon 6975P-C).", "Our DFT code, r²SCAN DFPT Γ-point phonons, permittivity and Born charges with their ground state (8 atoms, 128 k-points, 9×9×9 k-mesh for the density and further k-points of its own for the field's response): 9.2 min on 4 vCPUs (Intel Xeon Platinum 8259CL).", "pydefect, finite-size charge corrections, 144 runs: 2 to 3 s each on 4 vCPUs (AMD EPYC), summing to 6.2 min.", "Its runs, timed or not, include those on the perfect crystal, and any on an element, but not those behind its hull of competing phases."]}}